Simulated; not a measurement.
{"formula": "Ca2CrNbO6", "space_group": "P2_1/c", "property": "band gap", "method": {"name": "HSE06, without phonons or spin–orbit coupling", "program": "dft", "known_error": "In our tests on 44 magnetic insulators of 3d metals, HSE06 missed the measured gap, mostly an edge of absorption, by 0.7 eV on average, and was usually too wide."}, "notes": ["Excitations within a partly filled d shell can absorb light far below this gap.", "Coordinates of k are in the reciprocal axes of the conventional cell.", "The remaining notes are on the crystal's structure and ground state.", "r²SCAN+U can choose the wrong magnetic order, or give one to a crystal that really has none."], "values": {"band_gap_eV": 3.68, "gap_type": "indirect", "valence_top_at": "zone-boundary point k = (0.5, 0.5, 0)", "conduction_bottom_at": "Γ", "least_direct_gap_eV": 3.79, "least_direct_gap_at": "zone-boundary point k = (0.5, 0.5, −0.5)", "sizes_of_the_largest_moments_within_atomic_spheres_μB": {"Cr": 2.43}}, "structure": {"cell": {"a": 5.403, "b": 5.518, "c": 9.389, "beta": 124.92}, "sites": [["Ca", "4e", 0.238, 0.0463, 0.7486], ["Cr", "2a", 0, 0, 0], ["Nb", "2d", 0.5, 0, 0.5], ["O", "4e", 0.1636, 0.2072, 0.4573], ["O", "4e", 0.249, 0.7086, 0.455], ["O", "4e", 0.3341, 0.0235, 0.25]], "relaxed_in": "r²SCAN+U (U = 1 eV on Cr)", "starting_structure": "a calculated one from the Open Quantum Materials Database"}, "ground_state": {"method": "r²SCAN+U", "program": "dft", "energy_above_hull_meV_per_atom": 0, "band_gap_eV": 2.46, "magnetic_order": "antiferromagnetic"}, "run_times": {"this_property": ["HSE06 single point with band energies (20 atoms, 36 k-points, bands at 6 k-points, spin-polarised): 5.8 min on 16 vCPUs (AMD EPYC)."]}}